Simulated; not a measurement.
{"formula": "HoBi2O4Cl", "space_group": "P4/mmm", "property": "surface energy and band edges", "of": {"face": "(1 0 2)", "termination": "O, with O at 0.32 Å and Bi at 0.73 Å beneath it as cut"}, "method": {"name": "r²SCAN on a slab, with HSE06 for the band edges that are marked so", "program": "our DFT code", "known_error": "In our tests on ten faces, ionisation energies were on average 0.4 eV off in HSE06 and 0.8 in r²SCAN, and up to 1.1 and 1.7 too low (MgO), and seven faces' affinities 0.3 and 0.4 eV off on average, and up to 0.9 and 1.2; the surface energy is untested."}, "notes": ["The cut breaks 8.8 Bi–Cl (3.38 Å), 4.4 Bi–O (2.22 Å) and 4.4 Ho–O (2.36 Å) bonds per nm², for the two new faces together.", "The band edges leave out the 4f levels of Ho, which may really lie in the gap and set the ionisation energy or the affinity.", "The slab is bare and stoichiometric. A learned potential (PET-OMat) chose its cut and starting positions, from which r²SCAN relaxed it, with its middle held. A reconstruction may have been missed.", "The remaining notes are on the crystal's structure and ground state.", "Ho is calculated as trivalent, with its 4f electrons held in the core, so their moment and levels are left out. Its PAW file is pslibrary's, regenerated with an added f projector that was set by agreement with VASP.", "The gap in r²SCAN is typically 20 to 30% too narrow, by our tests.", "With spin–orbit coupling a gap in r²SCAN is usually too narrow, so it needn't be nearer the real one than the gap without.", "The ground state's values with spin–orbit coupling are our DFT code's without it, plus the changes that VASP finds in r²SCAN, since our DFT code can't add it with our PAW files that hold 4f electrons in the core."], "caution": "Some of these results are doubtful; see the notes after them.", "values": {"surface_energy_J_per_m2": 0.61, "ionisation_energy_eV": 6.03, "electron_affinity_eV": 4.13, "ionisation_energy_hse06_eV": 6.43, "electron_affinity_hse06_eV": 4.0, "gap_at_face_eV": 1.9, "tensile_surface_stress_averaged_over_directions_N_per_m": 1.1, "outer_atoms_move_out_from_slab_middle_A": {"O": -0.24}}, "structure": {"cell": {"a": 3.848, "c": 8.965}, "sites": [["Ho", "1a", 0, 0, 0], ["Bi", "2h", 0.5, 0.5, 0.2766], ["O", "4i", 0, 0.5, 0.1523], ["Cl", "1b", 0, 0, 0.5]], "relaxed_in": "r²SCAN", "starting_structure": "a measured one from the Crystallography Open Database", "slab": {"atoms": 48, "thickness_A": 17.5, "surface_cell": {"a": 3.85, "b": 11.82, "gamma": 90.0}}}, "ground_state": {"method": "r²SCAN", "program": "our DFT code", "energy_above_hull_meV_per_atom": 0, "magnetic_order_without_4f_moments": "none"}, "notes_on_the_results": {"notes": ["The surface stress isn't converged with thickness: a thinner slab gives 0.7 N/m.", "The values leave out spin–orbit coupling, which takes the crystal's gap from 1.90 to 1.74 eV, and can move both band edges.", "The remaining notes are on the crystal's structure and ground state.", "The ground state's band edges weren't searched for again with spin–orbit coupling, so its gap with that may be too wide."]}, "run_times": {"this_property": ["The learned potential PET-OMat, first guess at the structure, which DFT may not use (8 atoms): 14 s on 4 vCPUs (Intel Xeon).", "The learned potential PET-OMat, screening and relaxations of candidate slabs, 3 runs (at most 128 atoms): from 42 s (1 face) to 4.9 min (13 faces) on 16 vCPUs (AMD EPYC), summing to 7.0 min.", "Our DFT code, r²SCAN relaxation in a fixed cell, 6 runs (cell with vacuum): from 17 s (32 atoms, 9 k-points, 4 steps) to 84 s (72 atoms, 6 k-points, 8 steps) on 16 vCPUs (Intel Xeon), summing to 4.4 min.", "Our DFT code, r²SCAN single point, 8 runs: from 8 s (16 atoms, 48 k-points) to 53 s (48 atoms, 16 k-points, cell with vacuum) on 4 vCPUs (Intel Xeon), summing to 3.9 min.", "Our DFT code, r²SCAN single point, 3 runs (cell with vacuum): from 39 s (48 atoms, 8 k-points) to 65 s (72 atoms, 8 k-points) on 16 vCPUs (Intel Xeon), summing to 2.4 min.", "Our DFT code, r²SCAN single point with band energies, 3 runs (cell with vacuum): from 25 s (48 atoms, 16 k-points, bands at 17 k-points) to 2.0 min (72 atoms, 8 k-points, bands at 18 k-points) on 16 vCPUs (Intel Xeon), summing to 3.2 min.", "Our DFT code, r²SCAN single point with band energies, 2 runs (8 atoms, bands at 1 k-point): 5 s (72 k-points) and 5 s (64 k-points) on 4 vCPUs (Intel Xeon).", "Our DFT code, HSE06 single point with band energies (8 atoms, 72 k-points, bands at 2 k-points): 52 s on 16 vCPUs (Intel Xeon).", "Our DFT code, HSE06 single point, 2 runs (32 atoms, cell with vacuum): 3.3 min (9 k-points) and 33 min (8 k-points) on 16 vCPUs (Intel Xeon).", "Together these used 15 vCPU-hours.", "These runs were for 3 cuts of its faces together."]}}